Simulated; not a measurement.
{"formula": "LuIrGe", "space_group": "Pnma", "property": "electric field gradients and quadrupole couplings", "method": {"name": "r²SCAN", "program": "dft", "known_error": "These runs use's own PAW data, which differ from the ground state's."}, "notes": ["The gradients are for atoms at rest. Vzz is the tensor's principal value of largest size. A coupling is the size of eQVzz/h, for the isotope's tabulated quadrupole moment Q (Stone, IAEA, INDC(NDS)-0833, 2021).", "Spin–orbit coupling is left out, which can move the gradients at and beside Lu and Ir. In our tests it moved some heavy elements' by next to nothing, and Bi's in Bi₂Se₃ by over half."], "caution": "Some of these results are doubtful; see the notes after them.", "structure": {"cell": {"a": 6.697, "b": 4.215, "c": 7.554}, "sites": [["Lu", "4c", 0.0099, 0.25, 0.1907], ["Ir", "4c", 0.1612, 0.25, 0.5626], ["Ge", "4c", 0.2883, 0.25, 0.8851]], "relaxed_in": "r²SCAN", "starting_structure": "a measured one from the Crystallography Open Database"}, "values": {"sites": {"Lu": {"Vzz_1e21_V_per_m2": -9.55, "asymmetry": 0.26, "isotope": "175Lu", "quadrupole_coupling_size_MHz": 806, "highest_NQR_line_MHz": 171}, "Ir": {"Vzz_1e21_V_per_m2": -14.2, "asymmetry": 0.91, "Vzz_axis": "at 57° to its shortest bond (to Ge)", "isotope": "191Ir", "quadrupole_coupling_size_MHz": 279, "highest_NQR_line_MHz": 158}, "Ge": {"Vzz_1e21_V_per_m2": 4.86, "asymmetry": 0.46, "isotope": "73Ge", "quadrupole_coupling_size_MHz": 23.0, "highest_NQR_line_MHz": 3.77}}}, "ground_state": {"method": "r²SCAN", "program": "dft", "energy_above_hull_meV_per_atom": 0, "magnetic_order": "none"}, "notes_on_the_results": {"notes": ["By Löwdin's projections in the DFT code, Ir's d orbitals hold 8.05 electrons, and dxy + dx²−y² − (dxz + dyz)/2 − dz² is −0.04, with z along the axis of Vzz. These counts move charge from anions to cations, so they compare only between sites with like neighbours, and to about 0.03 electron. A positive imbalance makes Vzz more positive, but uneven p orbitals, which aren't counted, often outweigh it.", "The gradient at Ir is less sure than the known error says.", "At Lu and Ge, a coarser mesh of k-points may change the gradient by up to a quarter, or by 0.04 × 10²¹ V/m² where it is small.", "Where the asymmetry is near 1, Vzz's sign and axis say little."]}, "run_times": {"this_property": ["r²SCAN single point with electric field gradients (12 atoms, 896 k-points): 2.5 min on 4 vCPUs (Intel Xeon).", "r²SCAN single point with electric field gradients on a coarser k-mesh as a check (12 atoms, 432 k-points): 52 s on 4 vCPUs (Intel Xeon).", "r²SCAN single point (12 atoms, 432 k-points): 19 s on 16 vCPUs (AMD EPYC).", "Together these used 18 vCPU-minutes."]}}